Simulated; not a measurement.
{"formula": "LiAgRuBr6", "space_group": "P-31c", "property": "band gap", "method": {"name": "HSE06, without phonons or spin–orbit coupling", "program": "dft", "known_error": "In our one test on a magnet of a 4d or 5d metal HSE06's gap was about 2 eV wider than the measured one, and in 44 magnetic insulators of 3d metals it missed by 0.7 eV on average."}, "notes": ["The remaining notes are on the crystal's structure and ground state.", "Without a U, r²SCAN+rVV10 can turn an insulating oxide or halide with moments into a metal.", "r²SCAN+rVV10 can give a metal moments that are too large, or that the real one lacks, and can choose the wrong order."], "caution": "Some of these results are doubtful; see the notes after them.", "values": {"band_gap_eV": 0.93, "gap_type": "indirect", "valence_top_at": "Γ", "conduction_bottom_at": "M", "least_direct_gap_eV": 0.96, "least_direct_gap_at": "M"}, "structure": {"cell": {"a": 6.565, "c": 12.002}, "sites": [["Li", "2c", "1/3", "2/3", 0.25], ["Ag", "2b", 0, 0, 0], ["Ru", "2d", "2/3", "1/3", 0.25], ["Br", "12i", 0.0171, 0.3638, 0.6299]], "relaxed_in": "r²SCAN+rVV10", "starting_structure": "a calculated one from the Alexandria database"}, "ground_state": {"method": "r²SCAN+rVV10", "program": "dft", "energy_above_hull_meV_per_atom": 8, "band_gap_eV": 0.0, "magnetic_order": "antiferromagnetic", "kind_of_order_is_decided_in_this_method": false}, "notes_on_the_results": {"notes": ["HSE06's state is the lower of two that were found with the d or f orbitals filled differently, by 25 meV per atom.", "The structure was relaxed as a metal's, since r²SCAN+rVV10 leaves it no gap.", "The remaining notes are on the crystal's structure and ground state.", "The magnetic order is undecided, since the lowest states are too close to rank with confidence.", "The Ru ions lie on a symmetry axis and, by a rough count from the net moment, may have their d level partly filled. Uniform strains that split it led to no clearly lower state, but no run started from a Jahn–Teller distortion that alternates from ion to ion. So r²SCAN+rVV10 could have missed a gap that needs such a distortion, or an order of the orbitals or charges.", "The ground state leaves out spin–orbit coupling, which is strong on Ru, and can change or remove the moments, and with them the order and any gap."]}, "run_times": {"this_property": ["HSE06 single point with band energies (18 atoms, 48 k-points, bands at 4 k-points, spin-polarised): 11 min on 16 vCPUs (Intel Xeon).", "PBEsol+U single point (18 atoms, 12 k-points, spin-polarised): 24 s on 4 vCPUs (Intel Xeon).", "PBEsol+U search for the lowest filling of the orbitals (18 atoms, 12 k-points, spin-polarised, light settings): 8.4 min on 4 vCPUs (Intel Xeon).", "PBEsol+U single point, 5 runs (18 atoms, 12 k-points, spin-polarised): 29 to 91 s each on 4 vCPUs (Intel Xeon), summing to 4.0 min.", "HSE06 single point with band energies, 2 runs (18 atoms, 48 k-points, spin-polarised): 3.3 min (bands at 10 k-points) and 5.4 min (bands at 4 k-points) on 32 vCPUs (Intel Xeon).", "Together these used 8.3 vCPU-hours."]}}